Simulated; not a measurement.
{"formula": "CaPdIn2", "space_group": "Cmcm", "property": "surface energy and work function", "of": {"face": "(0 0 1)", "termination": "In, with CaPd at 1.54 Å beneath it as cut"}, "method": {"name": "r²SCAN on a slab", "program": "dft", "known_error": "In our r²SCAN tests, work functions were 0.2 eV too low on average and up to 0.7 (37 faces of 16 crystals), and five elements' mean surface energies within 21% of measurement; compounds' are untested."}, "notes": ["The surface stress is rough: in our test on one face of a metal, it went from 0.8 to 1.9 N/m with the mesh and the thickness.", "The slab is bare and stoichiometric. A learned potential (PET-OMat) chose its cut and starting positions, from which r²SCAN relaxed it. A reconstruction may have been missed, and no other thickness was tried."], "values": {"surface_energy_J_per_m2": 1.13, "work_function_eV": 4.15, "tensile_surface_stress_averaged_over_directions_N_per_m": 0.7, "outer_atoms_move_out_from_slab_middle_A": {"In": -0.05}}, "structure": {"cell": {"a": 4.471, "b": 10.432, "c": 7.799}, "sites": [["Ca", "4c", 0, 0.0659, 0.25], ["Pd", "4c", 0, 0.7836, 0.25], ["In", "8f", 0, 0.3548, 0.0532]], "relaxed_in": "r²SCAN", "starting_structure": "a calculated one from the Materials Project", "slab": {"atoms": 16, "thickness_A": 15.6, "surface_cell": {"a": 4.47, "b": 5.67, "gamma": 66.8}}}, "ground_state": {"method": "r²SCAN", "program": "dft", "energy_above_hull_meV_per_atom": 0, "magnetic_order": "none"}, "notes_on_the_results": {"notes": ["The cut breaks 17.2 Ca–In (3.36 Å), 12.9 In–In (3.14 to 3.23 Å) and 8.6 Pd–In (2.77 Å) bonds per nm², for the two new faces together."]}, "run_times": {"this_property": ["The learned potential PET-OMat, first guess at the structure, which DFT may not use (8 atoms): 10 s on 4 vCPUs (AMD EPYC).", "The learned potential PET-OMat, screening and relaxations of candidate slabs, 3 runs (at most 112 atoms): from 27 s (1 face) to 3.3 min (14 faces) on 16 vCPUs (AMD EPYC), summing to 4.2 min.", "r²SCAN relaxation in a fixed cell (24 atoms, 45 k-points, cell with vacuum, 4 steps): 3.5 min on 4 vCPUs (Intel Xeon Platinum 8259CL).", "r²SCAN relaxation in a fixed cell, 2 runs (cell with vacuum, 5 steps): 18 s (16 atoms, 81 k-points) and 39 s (40 atoms, 20 k-points) on 16 vCPUs (Intel Xeon).", "r²SCAN single point, 2 runs: 27 s (8 atoms, 1,183 k-points) and 3.8 min (24 atoms, 91 k-points, cell with vacuum) on 4 vCPUs (Intel Xeon 6975P-C).", "r²SCAN single point, 4 runs: from 19 s (8 atoms, 1,521 k-points) to 53 s (8 atoms, 1,218 k-points) on 16 vCPUs, summing to 2.1 min.", "Together these used 2.5 vCPU-hours.", "These runs were for 3 cuts of its faces together."]}}